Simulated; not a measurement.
{"formula": "ErPO4", "space_group": "I4_1/amd", "property": "orbital make-up of the electronic states", "method": {"name": "r²SCAN, with Löwdin's projections of the states", "program": "our DFT code", "known_error": "In our tests on 61 crystals, our DFT code and VASP agreed within 0.05 eV on a centre and 1 point on a share nine times in ten, but another choice of orbitals often changes a share by 10 to 60% of itself, and typically moves a centre by 0.1 eV, or by 0.3 for an early metal's d and 0.7 for a metal's p."}, "notes": ["Our DFT code projects the states on free atoms' orbitals, made orthogonal by Löwdin's method, and our own script averages over energy, so counts and shares are approximate.", "A shell's centre is the mean energy of the middle 80% of its filled states, over all its element's atoms, and its marks are the means around their 10% and 90% points. Its count includes its share of the bonds, so a formally empty shell has one too.", "What a shell has below the lowest energy that is counted, as in the 2s bands of N, O and F, is left out, so its count can be short.", "Energies are from the valence-band top, and states are counted down to −12 eV. A shell may have gaps between its marks, so its centre is a mean and needn't be a level. Weight in a distant band can pull a mark far out, and the centre too.", "The shares of the highest filled and the lowest empty state are means over any states that are degenerate with them. Those within 0.3 eV can differ, since a flatter band nearby can outweigh that state.", "The rest of the states lies in shells that aren't named, such as most elements' outer s, or in no orbital, as between the atoms. At the lowest empty state it is so large that the named shells are a poor description. Most metals' empty p shells aren't projected on, so their neighbours' counts and shares take in part of that weight.", "The d shell of Er is wide enough to take in part of the neighbours' states, so its weight in the filled states can be too high.", "The remaining notes are on the crystal's structure and ground state.", "Er is calculated as trivalent, with its 4f electrons held in the core, so their moment and levels are left out. Its PAW file is pslibrary's, regenerated with an added f projector that was set by agreement with VASP.", "The gap in r²SCAN is usually too narrow, but the 4f levels that are left out, above all Pr's and Tb's, can really lie inside a wide gap, and make the real one narrower still."], "caution": "The crystal's structure or ground state is in some doubt; see the notes after the results.", "values": {"filled_shells": {"Er 5d": {"electrons_per_atom": 1.2, "centre_eV": -3.45, "lower_mark_eV": -6.3, "upper_mark_eV": -1.1}, "P 3p": {"electrons_per_atom": 1.0, "centre_eV": -5.08, "lower_mark_eV": -5.7, "upper_mark_eV": -3.2}, "O 2p": {"electrons_per_atom": 5.0, "centre_eV": -2.64, "lower_mark_eV": -5.9, "upper_mark_eV": -0.5}}, "shares_within_0.3_eV_of_the_valence_band_top_percent": {"O 2p": 98, "Er 5d": 1, "the rest": 1}, "shares_within_0.3_eV_of_the_conduction_band_bottom_percent": {"Er 5d": 72, "P 3p": 10, "O 2p": 7, "the rest": 11}, "shares_of_the_highest_filled_state_percent": {"O 2p": 99, "the rest": 1}, "shares_of_the_lowest_empty_state_percent": {"Er 5d": 8, "O 2p": 2, "the rest": 89}}, "structure": {"origin_choice": 2, "cell": {"a": 6.835, "c": 5.971}, "sites": [["Er", "4a", 0, 0.75, 0.125], ["P", "4b", 0, 0.25, 0.375], ["O", "16h", 0, 0.0741, 0.2138]], "relaxed_in": "r²SCAN", "starting_structure": "a measured one from the Crystallography Open Database"}, "ground_state": {"method": "r²SCAN", "program": "our DFT code", "energy_above_hull_meV_per_atom": 0, "magnetic_order_without_4f_moments": "none"}, "notes_on_the_results": {"notes": ["The remaining notes are on the crystal's structure and ground state.", "Learned potentials relaxed some other structures of this formula and put them higher, and DFT didn't calculate them, so one may still be lower."]}, "run_times": {"this_property": ["Our DFT code, r²SCAN single point with density of states (12 atoms, 6×6×6 k-mesh, 13×13×13 k-mesh for the density of states): 20 s on 16 vCPUs (AMD EPYC)."]}}